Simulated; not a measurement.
{"formula": "Ac2MnN4", "space_group": "P2_1/m", "property": "plasma frequency and Fermi velocity", "method": {"name": "r²SCAN", "program": "The DFT code and BoltzTraP2 26.3.1", "known_error": "In our tests on 28 metals, its plasma frequencies missed the measured ones by 13% in the median and were mostly too high, most of all in the magnets Fe and FeSn, at 1.7 and 2.6 times the measured."}, "notes": ["BoltzTraP2 interpolated the bands from 1808 irreducible k-points. The sums over the Fermi surface are at 300 K, without spin–orbit coupling. The plasma frequency is Drude's, unscreened. All electrons are taken to have one mean free path λ, which isn't calculated. Correlations that make electrons heavier are left out.", "These are the figures of the magnetic order that is given, and can change much with that order.", "The remaining notes are on the crystal's structure and ground state.", "r²SCAN can give a metal moments that are too large, or that the real one lacks, and can choose the wrong order."], "caution": "The crystal's structure or ground state is in some doubt; see the notes after the results.", "values": {"plasma_frequency_eV": 1.16, "rms_fermi_velocity_1e5_m_per_s": 1.56, "resistivity_times_mean_free_path_1e-16_ohm_m2": 61.3, "lowest_plasma_frequency_eV": 0.62, "highest_plasma_frequency_eV": 1.69, "resistivity_times_mean_free_path_along_best_axis_1e-16_ohm_m2": 30.5, "resistivity_times_mean_free_path_along_worst_axis_1e-16_ohm_m2": 170, "spin_polarisation_of_current_percent": 100}, "structure": {"cell": {"a": 5.8, "b": 5.55, "c": 7.616, "beta": 107.26}, "sites": [["Mn", "2e", 0.2185, 0.25, 0.283], ["Ac", "2e", 0.7227, 0.25, 0.9469], ["Ac", "2e", 0.7828, 0.25, 0.4705], ["N", "2e", 0.3521, 0.25, 0.5166], ["N", "2e", 0.4301, 0.25, 0.1624], ["N", "4f", 0.0318, 0.0069, 0.2262]], "relaxed_in": "r²SCAN", "starting_structure": "a calculated one from the Alexandria database"}, "ground_state": {"method": "r²SCAN", "program": "dft", "energy_above_hull_meV_per_atom": 78, "magnetic_order": "ferromagnetic"}, "notes_on_the_results": {"notes": ["The plasma frequency is 1.69 eV along b, 0.89 at 13° from [10−1] and 0.62 at 3° from [101], with a root mean square of 1.16.", "The resistivity times λ is 30.5 × 10⁻¹⁶ Ω m² along b, 97.0 at 9° from [10−1] and 170 at 7° from [101], with a harmonic mean of 61.3.", "The mean plasma frequency is 1.16 eV for the majority spin and 0.00 eV for the minority spin, which add in squares. In these sums the two spins have 0.35 and 0.00 states per eV and atom. With one relaxation time, the current's spin polarisation is 100%, in favour of the majority spin.", "The remaining notes are on the crystal's structure and ground state.", "The crystal lies 78 meV per atom above another structure of this formula, one built by analogy with a form of Ac₂FeN₄, in space group Pnma."]}, "run_times": {"this_property": ["r²SCAN single point with band energies, 8 runs (14 atoms, 420 k-points, spin-polarised): from 54 s (bands at 104 k-points) to 2.2 min (bands at 904 k-points) on 16 vCPUs (AMD EPYC), summing to 13 min.", "BoltzTraP2, band interpolation and Boltzmann transport, 4 runs (14 atoms, 5 bands): from 2 s (104 irreducible k-points) to 12 s (1,808 irreducible k-points) on 4 vCPUs (Intel Xeon), summing to 19 s.", "Together these used 3.5 vCPU-hours."]}}